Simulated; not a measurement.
{"subject": "Segregation of S in place of Al to the coincidence interface of Al3Sc(111) with O-terminated α-quartz SiO2(0001)", "series": ["Guests in place of Al at the coincidence interface of Al3Sc(111) with O-terminated α-quartz SiO2(0001), in which the guest changes", "S in place of Al at the interfaces of Al3Sc (L12), in which the other material or the faces that meet changes"], "method": "Plane-wave PAW r²SCAN, at a cutoff of 540 eV, with no spin–orbit coupling, zero-point energy or entropy. The periodic cell has 148 sites and one guest for every 0.87 nm² of the interface, 10.0 Å from its images. Its size is fixed, and its second interface, whose atoms are held, is 15.5 Å away across the Al3Sc. The learned potential PET-MAD proposed forms at the interface from 76 starts. r²SCAN relaxed 6 of those forms, mostly the likeliest to be lowest. The perfect crystal, in a cell of 108 sites, was searched likewise. Throughout, the perfect crystal included, the guest replaces one Al atom. It may prefer another sort of site, which isn't compared here. A guest beside a vacancy wasn't tried, and a large one may lie lower there. Nor was it tried on the sites of the SiO2 or inside that, where it may lie lower. Relaxations ran to 0.015 eV/Å, looser than the program's default, on 4 k-points with a Gaussian smearing of 0.25 eV. Each energy is a single point on 27 k-points, at a smearing of 0.15 eV, with a search for lower electronic states, extrapolated to no smearing. In those the program solves a few k-points and interpolates to the rest, which isn't its default, and the search's trials take a coarser mesh. The other cells' meshes are about as dense. The other methods are such single points on r²SCAN's lowest structures, scaled to their own volume of Al3Sc: PBEsol (510 eV, lengths × 0.9961) and RPBE (510 eV, lengths × 1.0128). Neighbours are an element's atoms up to 1.25 times as far as its nearest. A Bader charge is left out where the program warned that the basins are ill-defined. A segregation energy is a form's energy less that of the guest's lowest form in the perfect crystal, so a negative one means that the interface binds it. Whether the guest would dissolve or precipitate isn't tested.", "known_errors": "In our tests on 6 cases at interfaces, twice the area moved the lowest segregation energy by 0.04 eV on average (8% of the mean size, and at most 0.11 eV), and the change in the work of separation by 0.07 eV on average (8% of the mean size, and at most 0.18 eV). Harder searches on other potentials found a form over 0.05 eV lower, in the bulk or at the interface, in none of 20 random cases, and on the faces in 4 of 20. None of those tests had a compound wire or SiO2. ", "lab_check": "Too few measurements could be compared to pass or fail our segregation energies at interfaces. Against the only one, a loosely measured enthalpy at Al's interface with Al₂O₃, r²SCAN bound the guest too weakly, by 57% of the measured size.", "clean_interface": {"method": "r²SCAN", "surface_cells_of_wire_and_partner": [3, 4], "angle_between_their_shortest_lattice_vectors_deg": 30.0, "wire_strain_percent": 0, "partner_principal_strains_percent": [1.7, 1.7], "wire_thickness_A": 15.5, "partner_thickness_A": 10.6, "wire_atoms_in_a_full_layer": 12, "wire_atoms_added_at_the_interface": 8, "wires_outer_layers": [{"atoms": 8, "spacing_from_the_partners_first_layer_A": 1.27}], "pairs_across_the_interface": {"Al-O": {"shortest_A": 1.75, "within_2.24_A": {"pairs_per_nm2": 10.4, "mean_A": 1.86}}, "Al-Si": {"shortest_A": 2.98}, "Sc-O": {"shortest_A": 2.05, "within_2.83_A": {"pairs_per_nm2": 6.9, "mean_A": 2.21}}, "Sc-Si": {"shortest_A": 3.06, "within_3.37_A": {"pairs_per_nm2": 2.3, "mean_A": 3.07}}}, "parted_face": "The faces keep the interface's own arrangement or number of atoms, so they aren't both perfect.", "work_of_parting_one_layer_within_the_wire_J_m2": 2.08, "bonds_that_the_partners_bare_face_formed_A": {"O-O": [1.46, 1.61, 1.62]}, "partner": "Every layer of it has distorted, by 0.23 to 0.9 Å.", "found_by": "learned potentials' searches over translations and the number of the wire's formula units, with the lowest forms relaxed in r²SCAN. The orientation and termination were chosen, and the interface was kept sharp."}, "in_the_perfect_crystal": [{"form": "in place of Al", "r²SCAN": {"site_without_the_guest": {"neighbours": "4 Sc at a mean 2.89 Å and 8 Al at a mean 2.89 Å", "Voronoi_volume_A3": 17.1}, "guest_off_that_site_A": 0.51, "guest_to_neighbours_A": {"Al": [2.64, 2.64, 2.65, 2.65], "Sc": [2.81, 2.82, 2.82, 2.84]}, "guest_Voronoi_volume_A3": 17.0, "largest_move_of_the_host_A": 0.12, "guest_Bader_charge_e": -1.68}}], "at_the_interface": [{"form": "in place of Al, 0.8 Å from the plane", "such_places_per_nm2": 1.15, "r²SCAN": {"site_without_the_guest": {"neighbours": "1 O at a mean 1.89 Å and 3 Al at a mean 2.69 Å", "Voronoi_volume_A3": 19.0}, "guest_off_that_site_A": 0.5, "guest_to_neighbours_A": {"Al": [2.39, 2.42, 2.48], "Sc": [2.67], "O": [2.99, 3.17, 3.4, 3.49, 3.72]}, "guest_Voronoi_volume_A3": 20.3, "largest_move_of_the_host_A": 0.66, "segregation_energy_eV": -3.04}}, {"form": "off its site, 1.1 Å from the plane, with one Al site (the tightest) left empty 2.6 Å away", "such_places_per_nm2": 1.15, "r²SCAN": {"site_without_the_guest": {"neighbours": "2 O at a mean 1.86 Å", "Voronoi_volume_A3": 15.4}, "guest_off_that_site_A": 2.65, "guest_to_neighbours_A": {"Al": [2.3, 2.39, 2.72, 2.81], "Sc": [2.65], "O": [3.15, 3.15, 3.19, 3.3, 3.5, 3.88]}, "guest_Voronoi_volume_A3": 18.9, "largest_move_of_the_host_A": 0.84, "segregation_energy_eV": -2.82}}, {"form": "in place of Al, 0.8 Å from the plane", "such_places_per_nm2": 1.15, "r²SCAN": {"site_without_the_guest": {"neighbours": "1 O at a mean 1.94 Å and 4 Al at a mean 2.71 Å", "Voronoi_volume_A3": 16.2}, "guest_off_that_site_A": 0.73, "guest_to_neighbours_A": {"Al": [2.39, 2.46, 2.88], "Sc": [2.51, 2.6], "O": [3.09, 3.1, 3.11, 3.24, 3.3, 3.34, 3.46, 3.5]}, "guest_Voronoi_volume_A3": 17.8, "largest_move_of_the_host_A": 0.65, "guest_Bader_charge_e": -1.58, "segregation_energy_eV": -2.79}}, {"form": "off its site, 1.5 Å from the plane, with one Al site (the roomiest) left empty 1.6 Å away", "such_places_per_nm2": 1.15, "r²SCAN": {"site_without_the_guest": {"neighbours": "6 Al at a mean 2.95 Å and 4 Sc at a mean 2.92 Å", "Voronoi_volume_A3": 20.9}, "guest_off_that_site_A": 1.62, "guest_to_neighbours_A": {"Sc": [2.46, 2.48, 2.62], "Al": [2.55], "O": [3.22, 3.24, 3.48, 3.63, 3.7, 3.75]}, "guest_Voronoi_volume_A3": 21.8, "largest_move_of_the_host_A": 0.21, "guest_Bader_charge_e": -1.44, "segregation_energy_eV": -2.29}}, {"form": "off its site, 1.3 Å from the plane, with one Al site left empty 2.7 Å away", "such_places_per_nm2": 1.15, "r²SCAN": {"site_without_the_guest": {"neighbours": "6 Al at a mean 2.87 Å and 4 Sc at a mean 2.90 Å", "Voronoi_volume_A3": 18.5}, "guest_off_that_site_A": 2.67, "guest_to_neighbours_A": {"Al": [2.27], "Sc": [2.44, 2.49, 2.6], "O": [2.98, 3.05, 3.53, 3.61, 3.63, 3.71]}, "guest_Voronoi_volume_A3": 20.1, "largest_move_of_the_host_A": 0.41, "segregation_energy_eV": -2.17}}, {"form": "in place of Al, 1.0 Å from the plane", "such_places_per_nm2": 1.15, "r²SCAN": {"site_without_the_guest": {"neighbours": "1 O at a mean 1.84 Å", "Voronoi_volume_A3": 17.3}, "guest_off_that_site_A": 0.84, "guest_to_neighbours_A": {"Al": [2.31, 2.36, 2.5], "Sc": [2.63], "O": [3.13, 3.18, 3.23, 3.25, 3.37, 3.37, 3.41]}, "guest_Voronoi_volume_A3": 18.3, "largest_move_of_the_host_A": 0.83, "guest_Bader_charge_e": -1.69, "segregation_energy_eV": -2.11}}], "lowest_form": {"segregation_energy_eV": {"r²SCAN": -3.04, "PBEsol": -2.57, "RPBE": -2.75}, "agreement": "The methods agree on the sign. In r²SCAN, PBEsol and RPBE the interface binds the guest. They span 0.47 eV, or 15% of the largest."}, "cohesion": {"method": "The cell is parted between its two materials by 13 Å of vacuum, with a dipole correction, and relaxed. The change in the work of separation is the guest's energy on the faces less that in its lowest form at the interface (Rice and Wang's measure), so a positive one strengthens it and a negative one embrittles it. This is ideal brittle parting, with no plasticity, and it matters only as far as the guest gathers there. r²SCAN relaxed 5 of the potential's forms on the faces. The two materials stay joined at the cell's second interface.", "lab_check": "This sort missed its lab check, of the sign of a guest's effect on adhesion. With the guest in the lowest form that counted on either face, r²SCAN (in some cases r²SCAN+rVV10) had the right sign in 12 of 13 cases where it lowers a measured adhesion, and in 6 of 11 where it raises one (3 of 11 before we found values on oxides' faces unsound, and stopped counting them). With the guest kept on the wire's face those were 9 of 13 and 9 of 11. Most of the measurements are loose, and a bare face can be far more reactive than a real one.", "doubts": ["The bare oxygen-rich face is far more reactive than a real one, and the lowest way of pairing its oxygens wasn't searched for.", "Some of these results are doubtful; see the notes after them."], "with_the_guest_on_the_face_of_the_wire": {"form": "0.4 Å beyond the outermost plane of the face of Al3Sc, with one Al site left empty 2.3 Å away", "r²SCAN": {"site_without_the_guest": {"neighbours": "5 Al at a mean 2.81 Å and 2 Sc at a mean 2.96 Å"}, "guest_off_that_site_A": 2.34, "guest_to_neighbours_A": {"Al": [2.31], "Sc": [2.62, 2.78, 2.8]}, "largest_move_of_the_host_A": 0.48, "guest_Bader_charge_e": -1.52, "change_in_work_function_eV": 0.09, "segregation_energy_eV": -3.23}, "change_in_work_of_separation_eV_per_guest": {"r²SCAN": -0.19, "PBEsol": -0.17, "RPBE": -0.15}, "at_this_coverage": {"r²SCAN": {"J_m2": -0.04, "percent_of_the_clean_work": -0.6}}, "agreement": "The methods agree on the sign. In r²SCAN, PBEsol and RPBE it lowers the work of this parting, which may not be the easiest. They span 0.04 eV, or 21% of the largest."}, "with_the_guest_on_the_face_of_the_other_material": "No value is given. That parting may be the easier one.", "notes_on_the_results": {"doubts": ["In r²SCAN, PBEsol and RPBE, on the faces, the cell without the guest is magnetic, and the guest can change its moments.", "The clean Al3Sc parts more easily within itself, so this isn't where the joint would break, and its own atoms may also gain by staying on the other face.", "So its faces are metastable, and the value of a guest that disturbs them is unsure by up to about 3.8 eV."]}}, "structure": {"about": "The lowest form at the interface, relaxed in r²SCAN, in Å, from the guest outwards. The interface is normal to z.", "cell": [[8.669, 5.005, 0.0], [-8.669, 5.005, 0.0], [-0.989, 0.614, 26.076]], "atoms": "S 0.00 0.00 0.00; Al 1.13 -2.10 0.14; Al 1.31 -0.44 -1.99; Al -1.70 -0.54 -1.72; Sc -0.23 2.02 -1.73; O 1.33 1.84 1.95; O -1.80 -1.63 2.04; O 0.30 -3.07 1.42; Al -2.81 -1.82 0.60; Si -0.05 2.27 2.64; O -1.04 1.09 3.15; Al -0.26 -3.06 -1.97; Sc 2.88 2.11 0.87; Si -0.65 -2.53 2.64; O -0.89 3.24 1.59; Al 2.66 2.05 -1.99; Al -2.43 3.14 0.64; Al -3.19 1.96 -1.62; O 0.27 -1.81 3.74; O 3.98 0.49 1.48; Sc 2.62 -2.96 -1.95; O 2.77 -1.12 3.26; Sc -0.27 -1.30 -4.26; Al 4.07 -0.45 -1.88; Al 1.16 1.23 -4.23; Al -1.69 1.21 -4.16; Sc -3.13 -2.93 -1.98; Si -2.21 0.77 4.23; O -4.37 -1.46 1.48; Si 1.65 -1.34 4.41; O -3.51 0.17 3.50; Al -4.60 -0.45 -1.81; Si 4.17 -0.63 2.66; O 0.35 3.16 3.94; Al 2.64 -1.31 -4.31; O -1.22 -3.94 3.26; O 1.37 0.07 5.13; Al 5.41 0.56 0.23; Al -3.16 -1.27 -4.26; Si -4.76 -0.37 2.66; Al -5.04 1.99 0.72; O 4.81 -1.94 1.87; Al -0.26 3.70 -4.20; O -1.74 -0.31 5.34; Al 1.16 -3.82 -4.26; O -5.51 0.84 1.95; Al -1.71 -3.81 -4.29; Al 4.05 1.20 -4.26; O -2.62 2.17 4.95; Si 1.73 3.59 4.65; O 5.06 0.08 3.81; Al -4.59 1.21 -4.25; O 2.18 -2.44 5.48; O -2.54 -2.87 5.26; Al -0.26 0.40 -6.59; O 2.18 2.49 5.76; Si 2.01 0.98 6.31; Si -2.17 -1.60 6.23; O -5.72 -1.28 3.60; Al 1.19 -2.12 -6.62; Sc 5.52 -1.32 -4.24; Sc 2.63 0.40 -6.62; Al -1.71 -2.11 -6.61; Si -2.14 3.24 6.07; Al 6.96 -0.49 -1.91; Al 1.19 2.90 -6.62; Sc -3.14 0.41 -6.60; O -0.85 2.63 6.81; Al -1.70 2.89 -6.58; Sc -6.04 -1.27 -4.29; O 3.42 0.32 6.71; O -0.94 -1.95 7.23; Al -7.42 -0.52 -1.74; O 1.02 0.98 7.60; Si 6.39 0.76 4.45; O -3.47 -1.25 7.10; Al 4.08 -2.10 -6.63; Sc -0.26 -4.63 -6.61; Sc 8.24 0.13 0.60; Al -4.60 -2.10 -6.63; Si -0.13 2.00 8.10; O 0.95 -3.75 7.45; O -5.21 0.70 6.81; Al 5.52 0.39 -6.63; Si -0.10 -2.87 8.29; O 6.98 -0.34 5.46; Si 4.26 -0.52 7.81; O -7.22 0.03 5.26; Al -6.04 0.40 -6.63; O 5.33 -1.50 7.11; Al 1.18 -0.42 -8.94; Si -4.53 -0.32 7.88; Al -1.73 -0.41 -8.97; O -1.23 1.22 8.99; Sc -0.27 2.06 -8.95; Si -6.65 1.16 6.26; O 3.29 -1.50 8.65; Al -0.26 -2.94 -8.93; O 0.50 3.16 8.98; O 0.78 -1.95 9.31; Al 2.63 2.09 -9.00; Al -3.16 2.08 -9.00; O -3.81 0.63 8.98; Sc 2.63 -2.91 -8.99; Al 4.07 -0.41 -9.00; O -1.12 -3.84 9.09; Sc -3.15 -2.92 -8.98; O 4.99 0.60 8.71; Al -4.60 -0.42 -9.01; Si -2.60 1.25 9.82; Si 2.26 -1.65 9.88; O -5.63 -1.26 8.58; Si 1.83 3.76 9.68; O -2.88 -2.17 10.09; O 2.35 -0.33 10.82; Sc -0.30 -1.27 -11.22; O -3.07 2.62 10.56; Al 6.94 -0.43 -8.97; Al 1.21 1.25 -11.29; O -2.42 0.31 11.18; O 2.24 2.79 10.93; Si 6.04 1.31 9.70; Al -1.65 1.25 -11.43; Al -7.48 -0.44 -8.97; Al 2.59 -1.21 -11.39; O 2.78 -2.71 11.10; Al -0.27 3.78 -11.23; Al -3.13 -1.19 -11.37; Al 1.16 -3.71 -11.25; Al -1.71 -3.77 -11.28; Al 4.04 1.29 -11.36; Al -2.75 -1.47 11.76; Al -4.60 1.26 -11.37; Sc 1.65 1.14 12.21; O -7.12 0.24 10.19; Al -1.14 0.96 12.51; O 5.90 0.43 11.13; Al 0.05 -1.52 12.54; Sc 5.51 -1.29 -11.43; Al -2.66 3.67 11.98; Al 2.96 -1.30 12.42; Sc -6.05 -1.18 -11.47; Al -0.11 3.49 12.55; Sc -4.21 1.18 12.30; Sc -1.20 -3.96 12.57; Al 4.64 1.18 12.56; Al -5.42 -1.45 12.34; Al -7.11 0.92 11.84"}, "run_times": ["relaxations with the learned potential PET-MAD, which propose the guest's sites, 3 runs (108 to 148 atoms): 58 to 1,048 s each on 16 vCPUs (AMD EPYC, Intel Xeon).", "r²SCAN relaxation, 13 runs (108 to 148 atoms): 58 to 381 s each on 8 vCPUs (AMD EPYC, Intel Xeon).", "r²SCAN single point, with a search for lower electronic states, in the DFT code, 2 runs (108 atoms): 302 to 312 s each on 8 vCPUs (AMD EPYC).", "PBEsol stresses of the perfect crystal, for its lattice, in the DFT code (4 atoms): 5 s on 16 vCPUs (AMD EPYC).", "PBEsol single point, with a search for lower electronic states, in the DFT code, 2 runs (108 atoms): 94 to 146 s each on 8 vCPUs (AMD EPYC).", "RPBE stresses of the perfect crystal, for its lattice, in the DFT code (4 atoms): 5 s on 16 vCPUs (AMD EPYC).", "RPBE single point, with a search for lower electronic states, in the DFT code, 2 runs (108 atoms): 102 to 171 s each on 8 vCPUs (AMD EPYC).", "r²SCAN single point, with a search for lower electronic states, in the DFT code, 11 runs (148 atoms): 31 to 73 s each on one H200.", "PBEsol single point, with a search for lower electronic states, in the DFT code, 6 runs (148 atoms): 16 to 43 s each on one H200.", "RPBE single point, with a search for lower electronic states, in the DFT code, 6 runs (148 atoms): 18 to 50 s each on one H200.", "r²SCAN relaxation, 6 runs (148 atoms): 23 to 49 s each on one H200.", "r²SCAN relaxation, 4 runs (148 atoms): 612 to 694 s each on 16 vCPUs (AMD EPYC, Intel Xeon)."]}